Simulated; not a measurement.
{"formula": "YInVCl6", "space_group": "P-31c", "property": "magnetic ordering temperature, exchange couplings and magnons", "method": {"name": "r²SCAN+U+rVV10 (U = 1 eV on V) fit to collinear orders' energies, with a classical Monte Carlo", "program": "The DFT code and UppASD 6.0.2", "known_error": "On oxides and fluorides with a U it was mostly too low, and came within a quarter of the measured ordering temperature for 7 of 9 in our first test but only 1 of 11 in a second, where it gave 0.1 to 2 times the measured one, and it was far too high for a ferromagnetic iodide."}, "notes": ["These values belong to the calculated collinear order, which may well not be the real one, and another order would have others.", "The couplings are from the energies of collinear orders, with the relaxed crystal held. 9 runs were made, in cells of up to 36 atoms. The k-meshes have 8 to 32 points.", "The Curie–Weiss temperature is much rougher than an ordering temperature, and can have the wrong sign where couplings compete.", "With the same couplings, quantum spins S would have mean-field and Curie–Weiss temperatures (S + 1)/S times as large as these classical ones.", "With a U the couplings and magnons may still be too strong. Classical spins order too low, which can hide that in the temperature.", "The remaining notes are on the crystal's structure and ground state.", "In our tests on five chlorides and bromides, the gap in r²SCAN with a U was up to 1.5 eV too narrow.", "r²SCAN+U+rVV10 can choose the wrong magnetic order, or give one to a crystal that really has none."], "caution": "Some of these results are doubtful; see the notes after them.", "values": {"neel_temperature_K": null}, "structure": {"cell": {"a": 6.641, "c": 13.663}, "sites": [["Y", "2c", "1/3", "2/3", 0.25], ["In", "2b", 0, 0, 0], ["V", "2d", "2/3", "1/3", 0.25], ["Cl", "12i", 0.0157, 0.3756, 0.6424]], "relaxed_in": "r²SCAN+U+rVV10 (U = 1 eV on V)", "starting_structure": "a calculated one from the Alexandria database"}, "ground_state": {"method": "r²SCAN+U+rVV10", "program": "dft", "energy_above_hull_meV_per_atom": 40, "magnetic_order": "antiferromagnetic", "kind_of_order_is_decided_in_this_method": false}, "notes_on_the_results": {"notes": ["The fit is too poor for any of the figures below to be given as a value. Such a misfit comes from couplings of more than two spins, from orbitals that are filled differently in different orders, or from longer couplings than could be fitted.", "They are fitted to E = −Σ J e·e over pairs of unit vectors, so a positive J favours parallel spins. There are 2 couplings, out to 7.8 Å, which take in those of longer bonds. Of the couplings, 1 is too small to tell from none, and taken as none. The fit misses the energies by 0.09 meV per spin, where those energies span 0.34 meV per spin. The spins are V 3.0 μB, by the orders' net moments.", "The chief couplings in meV, each with the first atom's number of such neighbours and how their spins lie: V–V −0.05 (6 at 7.83 Å, opposed).", "All of one atom's couplings add up to: V +0.29 meV. In such a sum each counts as positive where it favours this order. In the model, parallel spins lie 0.29 meV per spin above this order, with the structure held.", "In the model this order is stable against every small turn, so no spiral, canting or other order lies lower.", "In a classical Monte Carlo (UppASD) it orders at 0.82 K, against 1.1 K in mean field. The Curie–Weiss temperature is −1.1 K for these classical spins.", "Magnons, by UppASD's linear spin-wave theory without anisotropy: their band is 0.20 meV wide, and long waves travel at 0.20 km/s in the fastest direction and 0.08 in the slowest.", "The remaining notes are on the crystal's structure and ground state.", "The magnetic order is undecided, since the lowest states are too close to rank with confidence.", "The gap depends on the order: in r²SCAN+U+rVV10 and on the same k-points, another state, with a net moment of 3.0 μB per formula unit, has a gap that is 0.17 eV narrower."]}, "run_times": {"this_property": ["r²SCAN+U+rVV10 single point, 2 runs (18 atoms, 32 k-points, spin-polarised): 28 to 31 s each on 4 vCPUs (Intel Xeon).", "r²SCAN+U+rVV10 single point, 7 runs (36 atoms, spin-polarised): from 23 s (16 k-points) to 64 s (12 k-points) on 16 vCPUs (Intel Xeon), summing to 3.6 min.", "UppASD, classical Heisenberg Monte Carlo temperature scan with the model's ground state and spin waves (2 spins and 6 couplings per cell, supercells of some thousands of spins): 19 s on 16 vCPUs (AMD EPYC).", "Together these used 67 vCPU-minutes."]}}